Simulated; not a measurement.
{"reaction": "MgEt2 + NH3 → MgEt(NH2) + C2H6", "what": "Exchange of Et in diethylmagnesium with NH3, in the gas", "ligands": {"Et": "ethyl", "NH2": "amido"}, "about": "Each species is calculated as one uncharged molecule in vacuum, in its lowest form found, whatever its form in a real solid, liquid or vapour. Molecules are chosen to fill series, and some have never been made.", "series": ["Exchange of Et in MEt2 with NH3, in the gas", "Exchange of X in MgX2 with NH3, in the gas"], "method": {"program": "The DFT code, in Gaussian basis sets, with all electrons and scalar relativity (X2C).", "structures": "Shapes, conformers and spins were searched with the learned potential OrbMol-v2. The lowest few of each spin were then relaxed in PBE0-D3(BJ), which also gave the harmonic vibrations. That used x2c-TZVPPall on C and H, and the energies' basis on other atoms.", "energies": "Single points on those structures, each with a search for lower electronic states, in x2c-TZVPPall (quadruple zeta from K on) with added diffuse functions, and with no counterpoise correction. Open shells are unrestricted, and so is a singlet where that lowers it. Each species has the spin that is lowest in ωB97M-V, which is the main method. ωB97M(2) is a double hybrid.", "CCSD(T)": "On restricted Hartree–Fock orbitals, in x2c-TZVPPall, plus MP2's change on going to x2c-QZVPPall with added diffuse functions. Hf to Hg instead have cc-pwCVTZ-PP and cc-pwCVQZ-PP, with core potentials. The valence is correlated, with any shells just under it, and the rest is frozen. It isn't extrapolated to a complete basis.", "thermal_terms": "An ideal gas at 1 bar, of rigid rotors with PBE0-D3(BJ)'s unscaled harmonic vibrations. The entropy of modes under about 100 cm⁻¹ is damped by Grimme's formula. Only one conformer counts, so entropies and free energies of floppy molecules are rough. All the methods share these terms, and the spin–orbit shift.", "charges_and_bond_orders": "Intrinsic charges and spin populations come from the DFT code's own form of intrinsic atomic orbitals, and bond orders are Wiberg–Mayer indices in similar orbitals.", "spin_orbit_coupling": "Only degenerate radicals' first-order lowering is counted, from their PBE0 orbitals, or for a free atom from the DFT code's built-in PBE atom."}, "check_against_measurements": "This reaction counts as unchecked, as the check had too few cases like it. On 30 measured exchange enthalpies (nearly all the mean, per ligand, of replacing all of a centre's halides, methyls or hydrides with HF or water), ωB97M-V is off by a mean of 5 kJ/mol (11%), and passes the marks that were set beforehand.", "check_of_the_search": "Of 139 random reactions that were searched again, with 2.5 times the effort and other random starts, 0 of 263 species and 2 of 32 saddles came out over 4 kJ/mol lower. The largest fall in a barrier was 41 kJ/mol (13%). The reaction enthalpies moved by a mean of 0.1 kJ/mol (0.04%). That leaves out 1 whose repeat hadn't ended.", "products_less_reactants": {"enthalpy_at_298_K_kJ_per_mol": {"ωB97M-V": -91.5, "PBE0-D3(BJ)": -87.0, "r²SCAN-D4": -94.6, "ωB97M(2)": -91.7, "CCSD(T)": -94.0}, "agreement": "The 5 values agree on its sign. They span 8 kJ/mol, or 8% of ωB97M-V's.", "its_parts_kJ_per_mol": {"ωB97M-V electronic energy": -91.9, "spin–orbit shift": 0.0, "PBE0-D3(BJ) zero-point energy": 1.8, "heating to 298 K": -1.4}, "PBE0-D3(BJ)_entropy_at_298_K_J_per_mol_K": 14, "ωB97M-V_Gibbs_energy_at_1_bar_kJ_per_mol": {"298 K": -96, "500 K": -99, "700 K": -103}, "D3(BJ)_dispersion's_part_of_PBE0's_value_kJ_per_mol": 1.9}, "barrier": {"path": "One step, in the reactant's spin, in which one molecule of the co-reactant binds to the centre, and passes a hydrogen to the leaving ligand's donor atom. No other mechanism was searched, and one may be faster. Any complex of the two reactants isn't calculated here. Where a Lewis acid meets a base such as NH3 or H2O, the barrier from their complex can be higher by 100 kJ/mol or more.", "search": "It's the lowest found in 24 tries with the learned potential OrbMol-v2, refined in PBE0-D3(BJ). Only the potential's own saddle, which lies close by, was followed downhill to both sides.", "check_against_measurements": "This kind of step is unchecked, as the check had no such case. A check on 9 measured activation energies (of β-hydride elimination from alkyls of B, Al and Ga, and of the decay of SiH4, Si2H6 and GeH4) missed its marks, as only 5 gave a saddle in PBE0. With ωB97M-V added for such saddles, 9 of the same cases give one, and ωB97M-V is off by a mean of 10 kJ/mol (6.3%), and most on Si2H6, whose saddle lies under its products. Its changes between like molecules are 83% off, and too few are clear for a verdict.", "from_the_separate_reactants_to_the_saddle_without_tunnelling": {"enthalpy_at_298_K_kJ_per_mol": {"ωB97M-V": 8.0, "PBE0-D3(BJ)": -6.5, "r²SCAN-D4": -15.8, "ωB97M(2)": 10.9, "CCSD(T)": 5.6}, "agreement": "The 5 values disagree on its sign. They span 27 kJ/mol, or 334% of ωB97M-V's.", "its_parts_kJ_per_mol": {"ωB97M-V electronic energy": 16.8, "spin–orbit shift": 0.0, "PBE0-D3(BJ) zero-point energy": -4.8, "heating to 298 K": -4.0}, "PBE0-D3(BJ)_entropy_at_298_K_J_per_mol_K": -144, "ωB97M-V_Gibbs_energy_at_1_bar_kJ_per_mol": {"298 K": 51, "500 K": 81, "700 K": 111}, "D3(BJ)_dispersion's_part_of_PBE0's_value_kJ_per_mol": -10.2}, "saddle_in_PBE0-D3(BJ)": {"imaginary_wavenumber_cm⁻¹": 1356, "breaking": [{"bond": "N–H", "length_Å": 1.291, "order": 0.48}, {"bond": "Mg–C", "length_Å": 2.262, "order": 0.1}], "forming": [{"bond": "C–H", "length_Å": 1.489, "order": 0.43}, {"bond": "Mg–N", "length_Å": 2.041, "order": 0.21}], "moving_hydrogen's_intrinsic_charge_e": 0.21, "centre's_intrinsic_charge_e": 1.49, "atoms_Å": "Mg 0.000 0.000 0.000; C -1.666 -2.564 0.199; C -1.339 -1.284 0.973; H -2.122 -2.349 -0.772; H -2.363 -3.222 0.732; H -0.771 -3.159 -0.006; H -0.930 -1.545 1.957; H -2.266 -0.741 1.193; C 2.046 -1.452 -1.537; C 1.093 -0.328 -1.952; H 2.995 -1.048 -1.170; H 1.638 -2.071 -0.726; H 2.287 -2.146 -2.348; H 1.502 0.211 -2.813; H 0.154 -0.759 -2.336; N 1.160 1.677 -0.081; H 1.253 0.875 -1.089; H 0.826 2.596 -0.346; H 2.016 1.815 0.440"}}, "rates": {"method": "Transition-state theory for this one path, with no tunnelling or recrossing, for a free precursor molecule in 100 Pa of the co-reactant. It's capped where the step or its reverse would outrun the collisions of hard spheres 5 Å across. Where the two bind by over about 90 kJ/mol, most of the precursor can be held as their complex, and reacts more slowly than this. It's the forward rate alone, in the high-pressure limit, so a small molecule at a reactor's pressure can be far slower, and a surface far faster. The rates aren't checked against measurements, and an error of 10 kJ/mol changes one 8-fold at 300 °C. The methods share their entropies, whose error can be tenfold too, and isn't in the spread.", "200 °C": {"log10_of_the_rate_per_s": {"ωB97M-V": 1.5, "PBE0-D3(BJ)": 3.1, "r²SCAN-D4": 4.1, "ωB97M(2)": 1.2, "CCSD(T)": 1.8}, "spread_across_methods_in_powers_of_ten": 2.9, "in_ωB97M-V": {"set_by": "the saddle", "ΔH_kJ_per_mol": 9, "log10_of_the_prefactor_of_exp(−ΔH/RT)_per_s": 2.5}}, "300 °C": {"log10_of_the_rate_per_s": {"ωB97M-V": 1.7, "PBE0-D3(BJ)": 3.0, "r²SCAN-D4": 3.9, "ωB97M(2)": 1.4, "CCSD(T)": 1.9}, "spread_across_methods_in_powers_of_ten": 2.4, "in_ωB97M-V": {"set_by": "the saddle", "ΔH_kJ_per_mol": 10, "log10_of_the_prefactor_of_exp(−ΔH/RT)_per_s": 2.6}}, "400 °C": {"log10_of_the_rate_per_s": {"ωB97M-V": 1.9, "PBE0-D3(BJ)": 3.0, "r²SCAN-D4": 3.7, "ωB97M(2)": 1.7, "CCSD(T)": 2.1}, "spread_across_methods_in_powers_of_ten": 2.1, "in_ωB97M-V": {"set_by": "the saddle", "ΔH_kJ_per_mol": 11, "log10_of_the_prefactor_of_exp(−ΔH/RT)_per_s": 2.7}}}, "species": [{"species": "MgEt2", "name": "diethylmagnesium", "formula": "C4H10Mg", "spin": "singlet", "starts_relaxed": {"by the learned potential": 32, "by DFT, until clearly higher": 2}, "in_PBE0-D3(BJ)": {"bonds_to_the_centre": [{"ligand": "Et", "count": 2, "distances_Å": {"Mg–C": 2.104}, "bond_order": 0.49, "relaxed_force_constant_N_per_m": 148, "ligand's_intrinsic_charge_e": -0.68}], "angles_degrees": {"C–Mg–C": [179]}, "centre's_charge_e": {"intrinsic": 1.35, "Bader": 1.53}, "dipole_moment_D": 0.41, "highest_filled_level_eV": -5.89, "orbital_gap_eV": 5.23, "zero_point_energy_kJ_per_mol": 333.1, "entropy_at_298_K_J_per_mol_K": 377, "strongest_harmonic_infrared_bands_[cm⁻¹,km/mol]": [[555, 92], [591, 61], [3009, 221], [3064, 84], [3086, 102]], "atoms_Å": "Mg 0.000 0.000 0.000; C -1.788 -1.910 1.653; C -1.390 -0.438 1.518; H -2.243 -2.298 0.736; H -2.513 -2.083 2.457; H -0.928 -2.551 1.867; H -0.984 -0.080 2.473; H -2.287 0.170 1.351; C 1.889 -0.811 -2.314; C 1.393 0.403 -1.524; H 2.386 -1.544 -1.671; H 1.071 -1.339 -2.812; H 2.610 -0.544 -3.096; H 2.249 0.924 -1.079; H 0.950 1.132 -2.214"}}, {"species": "NH3", "name": "ammonia", "formula": "H3N", "smiles": "N", "spin": "singlet"}, {"species": "MgEt(NH2)", "name": "amido(ethyl)magnesium", "formula": "C2H7MgN", "spin": "singlet", "starts_relaxed": {"by the learned potential": 32, "by DFT, until clearly higher": 1}, "in_PBE0-D3(BJ)": {"bonds_to_the_centre": [{"ligand": "Et", "count": 1, "distances_Å": {"Mg–C": 2.094}, "bond_order": 0.55, "relaxed_force_constant_N_per_m": 154, "ligand's_intrinsic_charge_e": -0.65}, {"ligand": "NH2", "count": 1, "distances_Å": {"Mg–N": 1.894}, "bond_order": 0.4, "relaxed_force_constant_N_per_m": 265, "ligand's_intrinsic_charge_e": -0.83}], "angles_degrees": {"C–Mg–N": [180]}, "centre's_charge_e": {"intrinsic": 1.48, "Bader": 1.61}, "dipole_moment_D": 0.18, "highest_filled_level_eV": -6.18, "orbital_gap_eV": 5.37, "zero_point_energy_kJ_per_mol": 229.3, "entropy_at_298_K_J_per_mol_K": 356, "strongest_harmonic_infrared_bands_[cm⁻¹,km/mol]": [[221, 56], [302, 98], [550, 94], [728, 121], [3013, 96]], "atoms_Å": "Mg 0.000 0.000 0.000; C 1.752 1.915 -1.682; C 1.309 1.615 -0.248; H 2.439 2.766 -1.741; H 2.267 1.065 -2.138; H 0.905 2.152 -2.333; H 0.836 2.505 0.184; H 2.191 1.434 0.378; N -1.184 -1.462 0.220; H -1.035 -2.278 0.795; H -2.085 -1.579 -0.218"}}, {"species": "C2H6", "name": "ethane", "formula": "C2H6", "smiles": "CC", "spin": "singlet"}], "run_times": ["search over shapes, conformers and spins, with the learned potential OrbMol-v2, 4 runs (4 to 15 atoms): 11 to 70 s each on 4 vCPUs (AMD EPYC, Intel Xeon).", "PBE0-D3(BJ) relaxations and vibrations, in the DFT code, 4 runs (4 to 15 atoms): 7 to 75 s each on 4 vCPUs (AMD EPYC).", "single points in four functionals, with PBE0's charges and bond orders, in the DFT code, 4 runs (4 to 15 atoms): 15 to 72 s each on 4 vCPUs (AMD EPYC).", "CCSD(T) in a triple-zeta basis, and MP2 in a quadruple-zeta one, in the DFT code, 2 runs (15 to 19 atoms): 61 to 168 s each on 16 vCPUs (AMD EPYC).", "CCSD(T) in a triple-zeta basis, and MP2 in a quadruple-zeta one, in the DFT code, 2 runs (4 to 8 atoms): 3 to 8 s each on 4 vCPUs (AMD EPYC).", "CCSD(T) in a triple-zeta basis, and MP2 in a quadruple-zeta one, in the DFT code (11 atoms): 34 s on 8 vCPUs (AMD EPYC).", "search for the saddle point, with the learned potential OrbMol-v2 (19 atoms): 263 s on 4 vCPUs (AMD EPYC).", "PBE0-D3(BJ) saddle search and vibrations, in the DFT code (19 atoms): 56 s on 8 vCPUs (AMD EPYC).", "single points in four functionals, with PBE0's charges and bond orders, in the DFT code (19 atoms): 80 s on 8 vCPUs (AMD EPYC)."]}